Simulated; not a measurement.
{"formula": "Sm3CuGeS7", "space_group": "P6_3", "property": "Bader charges", "method": {"name": "r²SCAN, with Bader's analysis of the density", "program": "our DFT code", "known_error": "In our tests on ten compounds of lanthanides with 4f in the core, our DFT code's charge on the lanthanide was 0.03 to 0.08 e higher than VASP's, and no other element's differed by more."}, "notes": ["Sites are numbered by element in the order of the structure's list, and are given only where an element's atoms differ by 0.05 e or more.", "A Bader charge is not an oxidation state: in a salt it's usually smaller, and in an alloy it also counts how the atoms share the space.", "Our own script averages the atoms' charges, and gives any maximum of the density on a bond between two like atoms of a non-metal or metalloid to those atoms.", "The remaining notes are on the crystal's structure and ground state.", "Sm is calculated as trivalent, with its 4f electrons held in the core, so their moment and levels are left out. Its PAW file is pslibrary's, regenerated with an added f projector that was set by agreement with VASP.", "Sm's empty 4f level may really lie below the conduction band, and narrow the gap.", "r²SCAN puts Cu's and Ag's filled d levels too high, so such a compound's gap is typically 0.6 to 1.1 eV too narrow, and can close."], "values": {"mean_charges_e": {"Sm": 1.97, "Cu": 0.39, "Ge": 1.44, "S": -1.1}, "charges_of_unlike_sites_e": {"S1": -1.05, "S2": -1.19, "S3": -1.04}, "mean_basin_volumes_Å3": {"Sm": 17.6, "Cu": 13.0, "Ge": 11.8, "S": 25.4}}, "structure": {"cell": {"a": 10.057, "c": 5.826}, "sites": [["Sm", "6c", 0.1294, 0.3569, 0], ["Cu", "2a", 0, 0, 0.0389], ["Ge", "2b", "1/3", "2/3", 0.4167], ["S", "2b", "1/3", "2/3", 0.7912], ["S", "6c", 0.0933, 0.2539, 0.5257], ["S", "6c", 0.1026, 0.582, 0.2616]], "relaxed_in": "r²SCAN", "starting_structure": "a calculated one from the Materials Project"}, "ground_state": {"method": "r²SCAN", "program": "our DFT code", "energy_above_hull_meV_per_atom": 0, "magnetic_order_without_4f_moments": "none"}, "run_times": {"this_property": ["Our DFT code, r²SCAN single point with Bader charges (24 atoms, 112 k-points): 24 s on 16 vCPUs (AMD EPYC)."]}}